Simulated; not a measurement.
{"formula": "Rb2HgTe2", "space_group": "Ibam", "property": "refractive index and optical absorption", "method": {"name": "r²SCAN+rVV10 by independent particles, moved to HSE06's gap, without excitons, local fields, phonons or spin–orbit coupling", "program": "dft", "known_error": "In our tests on 54 crystals with direct gaps over 1.2 eV, it missed the refractive index measured below the gap by 3% on average, while Abbe numbers were about a quarter too high, and absorption near the edge was often only half the measured."}, "notes": ["If p, d or f levels of Hg and Te form a band edge, spin–orbit coupling mixes them, which can brighten a weak or forbidden transition, though not one that parity forbids, and can shrink the spread between polarisations.", "The onsets share the error of HSE06's gap. In our tests on 150 semiconductors to which it gave 1 to 4 eV, HSE06 missed the measured gap by 0.3 eV on average, and was up to about 1 eV too narrow in ionic ones.", "Coordinates of k are in the reciprocal axes of the conventional cell.", "The remaining notes are on the crystal's structure and ground state.", "The gap in r²SCAN+rVV10 is typically 20 to 30% too narrow, by our tests.", "With spin–orbit coupling a gap in r²SCAN+rVV10 is usually too narrow, so it needn't be nearer the real one than the gap without."], "caution": "Some of these results are doubtful; see the notes after them.", "values": {"refractive_index_at_long_wavelengths": 2.33, "electronic_permittivity": 5.42, "refractive_index_at_589_nm": 2.65, "refractive_index_at_589_nm_by_polarisation": {"along a": 2.56, "along b": 2.62, "along c": 2.75}, "birefringence_at_long_wavelengths": 0.16, "birefringence_at_589_nm": 0.186, "abbe_number": null, "onset_of_direct_absorption_at_1_per_μm_eV": 2.35, "onset_above_band_gap_eV": 0.28, "onset_of_direct_absorption_at_10_per_μm_eV": 2.71, "direct_absorption_at_589_nm_per_μm": 0, "efficiency_of_an_ideal_solar_cell_0.5_μm_thick_by_direct_absorption_percent": 13.6}, "structure": {"cell": {"a": 7.546, "b": 14.697, "c": 7.384}, "sites": [["Rb", "8j", 0.1886, 0.3602, 0], ["Hg", "4a", 0, 0, 0.25], ["Te", "8j", 0.2011, 0.1102, 0]], "relaxed_in": "r²SCAN+rVV10", "starting_structure": "a calculated one, made by putting other elements into a structure from the Materials Project or the Crystallography Open Database and relaxing it with the learned potential PET-OMat"}, "ground_state": {"method": "r²SCAN+rVV10", "program": "dft", "energy_above_hull_meV_per_atom": 0, "magnetic_order": "none"}, "notes_on_the_results": {"notes": ["Every transition is moved up by 0.52 eV, which makes the least direct gap 2.19 eV, as in HSE06. The band gap in HSE06 is 2.06 eV, and without phonons nothing is absorbed between the two.", "The transition across r²SCAN+rVV10's least direct gap, at the zone-boundary point k = (0, 1, 0), is forbidden or nearly so: its Kane energy 2|p|²/m is under 0.01 eV. The first transition at that point whose mean Kane energy is 1 eV or more lies 1.05 eV higher.", "Some polarisation reaches 1 per μm at 2.32 eV, and at 2.48 eV all of them do, a spread of 0.16 eV. By axis, it is first reached at 2.32 eV along a, 2.34 eV along b and 2.48 eV along c.", "Up to 9 eV, the mean ε₂, smoothed by 0.1 eV, has peaks of 7.7 at 3.6 eV and 6.8 at 5.1 eV.", "The mean index rises by 0.4409 from 656 to 486 nm, for an Abbe number of 3.7, which doesn't count, since the crystal absorbs at or near those wavelengths.", "Sunlight (AM1.5G) offers 13.2 mA/cm² above the band gap of 2.06 eV, of which a film 500 nm thick on a mirror, with no reflection at its front, absorbs 8.4 by direct transitions. With only the radiative loss of a perfect absorber with that gap, a film's efficiency would be 13.6%.", "Spin–orbit coupling, which is left out, narrows the least direct gap by 0.25 eV, and may move the onsets by as much. The absorption at 589 nm could then be much stronger."]}, "run_times": {"this_property": ["HSE06 single point with band energies (10 atoms, 3×3×3 k-mesh, bands at 5 k-points): 13 s on 16 vCPUs (AMD EPYC).", "r²SCAN+rVV10 single point with independent-particle optics (10 atoms, 48 k-points, 139 bands, k·p interpolation between the k-points): 1.9 min on 4 vCPUs (AMD EPYC).", "r²SCAN+rVV10 single point with independent-particle optics (10 atoms, 48 k-points, 1 k-point for the optics, 23 empty bands): 44 s on 4 vCPUs (AMD EPYC).", "Together these used 14 vCPU-minutes."]}}